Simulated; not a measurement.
{"formula": "TiPd3", "space_group": "Pm-3m", "property": "relaxed structure and formation energy", "method": {"name": "r²SCAN", "program": "dft", "known_error": "On alloys and other crystals with few anions or none in our tests, it missed measured formation enthalpies by 0.05 eV per atom and volumes by 1.5% on average."}, "notes": ["A learned potential took the relaxation's first steps, and DFT finished it. No distortion of lower symmetry was looked for, except any that an order of spins or orbitals brings, so the crystal may be unstable against one.", "The hull is built from a list of measured and predicted phases of these elements, in the same method. Most of those were relaxed by a learned potential and then loosely by DFT, which in a few left the potential's cell as it was.", "In our tests the cohesive energies of 22 transition metals missed by 0.4 eV per atom on average, and a compound carries its elements' errors in proportion.", "The states at the Fermi level are averaged over about 0.1 eV.", "A real form can lie above another if it is made at high pressure or temperature. DFT can also misrank two forms, as r²SCAN puts rutile above anatase, and hcp Co above bcc."], "values": {"formation_energy_eV_per_atom": -0.649, "energy_above_hull_meV_per_atom": 9, "cohesive_energy_eV_per_atom": 4.9, "band_gap_eV": 0.0, "states_at_fermi_level_per_eV_per_atom": 0.3, "unenhanced_sommerfeld_coefficient_mJ_per_K2_per_mol_of_atoms": 0.72, "density_g_per_cm3": 10.33, "volume_Å3_per_atom": 14.75, "magnetic_order": "none", "dimensions_of_bonding": 3, "is_polar": false, "nearest_neighbours_Å": {"Ti–Pd": 2.75}, "neighbours": {"Ti": "12 Pd at 2.75 Å [cuboctahedron]", "Pd": "4 Ti at 2.75 Å and 8 Pd at 2.75 Å [cuboctahedron]"}, "shortest_distances_of_other_pairs_Å": {"Ti–Ti": 3.89}, "lowest_mixture_of_other_formulas": [{"formula": "Ti3Pd7", "space_group": "C2/m", "share_of_atoms": 0.625, "formation_energy_eV_per_atom": -0.626, "structure_is_from": "Alexandria"}, {"formula": "TiPd5", "space_group": "Cmmm", "share_of_atoms": 0.375, "formation_energy_eV_per_atom": -0.491, "structure_is_by_analogy": true}], "energy_above_that_mixture_meV_per_atom": -74}, "measured": ["Measured on TiPd3 (P63/mmc): formation enthalpy -260 kJ/mol (powder, direct synthesis calorimetry).", "Measured on TiPd3 (P63/mmc): formation enthalpy -260 kJ/mol.", "Measured: volume 13.94 Å³/atom (diffraction)."], "structure": {"cell": {"a": 3.893}, "sites": [["Ti", "1a", 0, 0, 0], ["Pd", "3c", 0, 0.5, 0.5]], "relaxed_in": "r²SCAN", "before_relaxation": {"source": "a calculated one from the Materials Project", "space_group": "Pm-3m", "cell": {"a": 3.898}, "sites": [["Ti", "1a", 0, 0, 0], ["Pd", "3c", 0, 0.5, 0.5]]}}, "notes_on_the_results": {"notes": ["The formation energy is relative to ω-Ti (lower in r²SCAN than its usual form) and fcc Pd (ferromagnetic in r²SCAN, unlike the real metal; the moments lower it by about 10 meV per atom).", "The crystal lies 9 meV per atom above another structure of this formula, one from the Materials Project in space group P6_3/mmc. That structure has a formation energy of −0.658 eV per atom and 14.8 Å³ per atom, and is listed with 16 atoms in its primitive cell. On its own mesh of k-points, that structure's gap is zero in r²SCAN. The Materials Project or the COD lists a sample in that space group.", "The relaxed crystal is itself among the listed phases, one from the Materials Project, and the Materials Project or the COD lists a sample in its space group.", "No lower state came from starting with parallel spins."]}, "run_times": {"relaxation_and_ground_state": ["r²SCAN single point, 4 runs (4 atoms): from 3 s (9×9×9 k-mesh, light settings) to 11 s (9×9×9 k-mesh, spin-polarised, light settings) on 4 vCPUs, summing to 24 s.", "r²SCAN relaxation, 2 runs (4 atoms): 5 s (686 k-points, 3 steps) and 22 s (3,456 k-points, 4 steps) on 4 vCPUs (AMD EPYC).", "r²SCAN single point with band energies (4 atoms, 686 k-points, bands at 140 k-points): 7 s on 4 vCPUs (AMD EPYC).", "Together these used 3.9 vCPU-minutes."]}}